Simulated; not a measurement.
{"formula": "NbMnNi4", "space_group": "C2/m", "property": "orbital make-up of the electronic states", "method": {"name": "r²SCAN, with Löwdin's projections of the states", "program": "our DFT code", "known_error": "In our tests on 61 crystals, our DFT code and VASP agreed within 0.05 eV on a centre and 1 point on a share nine times in ten, but another choice of orbitals often changes a share by 10 to 60% of itself, and typically moves a centre by 0.1 eV, or by 0.3 for an early metal's d and 0.7 for a metal's p."}, "notes": ["Our DFT code projects the states on free atoms' orbitals, made orthogonal by Löwdin's method, and our own script averages over energy, so counts and shares are approximate.", "A shell's centre is the mean energy of the middle 80% of its filled states, over all its element's atoms, and its marks are the means around their 10% and 90% points. Its count includes its share of the bonds, so a formally empty shell has one too.", "Energies are from the Fermi level, and states are counted down to −12 eV, or −17 for Nb 4d. A shell may have gaps between its marks, so its centre is a mean and needn't be a level. Weight in a distant band can pull a mark far out, and the centre too.", "Densities of states are of both spins, and are converged to about 5%, except beside narrow peaks and in dips. Those at the Fermi level are averaged over about 0.1 eV, so beside a steep edge they take in its tail.", "The rest of the states lies in shells that aren't named, such as most elements' outer s, or in no orbital, as between the atoms. Most metals' empty p shells aren't projected on, so their neighbours' counts and shares take in part of that weight.", "The remaining notes are on the crystal's structure and ground state.", "r²SCAN can give a metal moments that are too large, or that the real one lacks, and can choose the wrong order."], "structure": {"cell": {"a": 8.269, "b": 3.397, "c": 5.496, "beta": 109.88}, "sites": [["Nb", "2a", 0, 0, 0], ["Mn", "2c", 0, 0, 0.5], ["Ni", "4i", 0.3328, 0, 0.661], ["Ni", "4i", 0.3332, 0, 0.1707]], "relaxed_in": "r²SCAN", "starting_structure": "a calculated one from the Alexandria database"}, "values": {"filled_shells": {"Nb 4d": {"electrons_per_atom": 4.4, "centre_eV": -3.27, "lower_mark_eV": -5.1, "upper_mark_eV": -0.9}, "Mn 3d": {"electrons_per_atom": 5.6, "centre_eV": -3.04, "lower_mark_eV": -4.7, "upper_mark_eV": -1.1}, "Ni 3d": {"electrons_per_atom": 8.8, "centre_eV": -2.13, "lower_mark_eV": -3.9, "upper_mark_eV": -0.8}}, "states_at_the_fermi_level_per_eV_per_atom": 0.51, "mean_states_per_eV_per_atom_in_ranges_from_the_fermi_level": {"−1.5 to 0 eV": 1.52, "−0.3 to 0 eV": 0.49, "0 to 0.3 eV": 0.62, "0 to 1.5 eV": 0.71}, "shares_at_the_fermi_level_percent": {"Ni 3d": 51, "Nb 4d": 20, "Mn 3d": 12, "the rest": 16}, "states_at_the_fermi_level_per_eV_per_atom_of_its_element": {"Nb 4d": 0.62, "Mn 3d": 0.38, "Ni 3d": 0.39}}, "ground_state": {"method": "r²SCAN", "program": "our DFT code", "energy_above_hull_meV_per_atom": 109, "magnetic_order": "antiferromagnetic"}, "notes_on_the_results": {"notes": ["Within 1.5 eV of the Fermi level the density of states, per eV and atom and averaged over about 0.1 eV, is highest (2.51) at −1.00 eV. Within 1.5 eV of the Fermi level it is lowest (0.47) at −0.10 eV."]}, "run_times": {"this_property": ["Our DFT code, r²SCAN single point with density of states (12 atoms, 11×11×11 k-mesh, 21×21×21 k-mesh for the density of states, spin-polarised): 8.3 min on 16 vCPUs (AMD EPYC)."]}}